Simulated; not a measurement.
{"formula": "Pd2IrO6", "space_group": "Pnnm", "property": "Mössbauer parameters", "of": {"nucleus": "193Ir"}, "method": {"name": "r²SCAN", "program": "dft", "known_error": "These runs use the DFT code's usual PAW data, as the ground state did."}, "notes": ["The hyperfine field rests on the calculated magnetic order, leaves out its orbital and dipolar parts, which can be as large, and isn't given as a value. It has hardly been tested at this nucleus, and may be several times off.", "Spin–orbit coupling is left out, which can move the gradients at and beside Ir. In our tests it moved some heavy elements' by next to nothing, and Bi's in Bi₂Se₃ by over half.", "The gradients are those of the magnetic state, whose order, uneven filling of the orbitals or slight distortion can give a site a gradient or an asymmetry that the structure's symmetry forbids.", "The gradient at Ir depends on how its open d shell is filled, which spin–orbit coupling, left out here, can change. In our tests on four salts of Fe with nearly degenerate d orbitals, the splittings were mostly 1.6 to 3 times too large.", "The remaining notes are on the crystal's structure and ground state.", "Without a U, r²SCAN can turn an insulating oxide or halide with moments into a metal.", "The magnetic orders were compared without spin–orbit coupling, which is strong on Ir, and can change which is lowest.", "r²SCAN can give a metal moments that are too large, or that the real one lacks, and can choose the wrong order."], "caution": "The crystal's structure or ground state is in some doubt; see the notes after the results.", "values": {"sites": {"Ir": {"isomer_shift_mm_per_s": -0.31, "quadrupole_splitting_mm_per_s": -3.22, "Vzz_1e21_V_per_m2": -20.0, "asymmetry": 0.53, "Vzz_axis": "along c", "contact_hyperfine_field_T": null}}}, "structure": {"cell": {"a": 4.442, "b": 4.605, "c": 9.341}, "sites": [["Pd", "4e", 0, 0, 0.3335], ["Ir", "2a", 0, 0, 0], ["O", "4g", 0.2623, 0.3347, 0], ["O", "8h", 0.2307, 0.8483, 0.1649]], "relaxed_in": "r²SCAN", "starting_structure": "a calculated one from the Alexandria database"}, "ground_state": {"method": "r²SCAN", "program": "dft", "energy_above_hull_meV_per_atom": 0, "magnetic_order": "ferromagnetic", "kind_of_order_is_decided_in_this_method": false}, "notes_on_the_results": {"notes": ["The parameters are for atoms at rest. Velocities are for the γ ray of 73 keV. The splitting has the sign of eQVzz, for the ground level's tabulated quadrupole moment Q of +751 mb (Stone, IAEA, INDC(NDS)-0833, 2021).", "At Ir the calculation gives a contact hyperfine field of −35.9 T, counted as positive along the crystal's net spin moment.", "By Löwdin's projections in the DFT code, Ir's d orbitals hold 6.85 electrons, and dxy + dx²−y² − (dxz + dyz)/2 − dz² is −0.13, with z along the axis of Vzz. These counts move charge from anions to cations, so they compare only between sites with like neighbours, and to about 0.03 electron. A positive imbalance makes Vzz more positive, but uneven p orbitals, which aren't counted, often outweigh it.", "The isomer shift is against Ir metal, from the density at the nucleus by a straight line that is fitted to the measured shifts of 7 sites. So few sites make the known error itself unsure, and five of them are complex ions, which we calculated in salts of our own choice.", "The remaining notes are on the crystal's structure and ground state.", "The crystal's relaxation began in space group P4_2/mnm with 18 atoms in the primitive cell, and didn't keep that symmetry.", "The magnetic order is undecided, since the lowest states are too close to rank with confidence."]}, "run_times": {"this_property": ["r²SCAN single point with electric field gradients (36 atoms, 256 k-points, spin-polarised): 4.1 min on 16 vCPUs (Intel Xeon).", "r²SCAN single point with electric field gradients on a coarser k-mesh as a check (36 atoms, 160 k-points, spin-polarised): 1.8 min on 16 vCPUs (Intel Xeon).", "r²SCAN single point (36 atoms, 256 k-points, spin-polarised): 4.1 min on 16 vCPUs (AMD EPYC).", "Together these used 2.7 vCPU-hours."]}}